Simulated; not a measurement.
{"molecule": "AsS2", "what": "The cross section and rate for the ionisation of arsenic disulfide by electrons, with its polarisability, in the gas", "formula": "AsS2", "about": "Each species is calculated as one molecule in vacuum, in its lowest form found. Molecules are chosen to fill series, and some have never been made.", "series": ["The ions of MS2, in the gas"], "method": {"structure": "The lowest form found of the neutral, a doublet, from starts that the learned potential OrbMol-v2 proposed. It was relaxed in ωB97X-D3(BJ), in PySCF.", "cross_section": "The binary-encounter-Bethe (BEB) model of Kim and Rudd (Phys. Rev. A 50, 3954), a formula with no fitted constant, on the binding and kinetic energies of Hartree–Fock orbitals from PySCF 2.15.1. Those are in def2-TZVP. The level with the largest share (72%) of the orbital that ωB97X-D3(BJ)'s ion lacks is moved to ωB97M-V's vertical ionisation energy, as is any that lies above that, and the others keep Hartree–Fock's energies, which are often too deep. The rates depend strongly on those levels, so they're rougher than the peak. It's the total over all the ions that a collision gives, but leaves out excitation followed by autoionisation. Orbitals of like energies are listed together. Atoms beyond Ne have that basis uncontracted, and SBKJC core potentials, after Huo and Kim (Chem. Phys. Lett. 319, 576). Ionisation from those cores is left out.", "on_G₀W₀'s_levels": "The same sum, on ωB97X-D3(BJ)'s orbitals in that basis, with their binding energies from PySCF's G₀W₀ (density-fitted, by analytic continuation), and with no level moved. Each estimates a band of the photoelectron spectrum, without spin–orbit coupling, though beyond about 20 eV a real band often breaks up into satellites. Levels that DFT puts deeper than 40 eV only keep DFT's energies, and are marked so. A level's make-up is Löwdin's, in the free atoms' orbitals. Each spin has levels of its own, which only roughly stand for the ion's multiplets.", "dipole_and_polarisability": "ωB97M-V without its VV10 term, in PySCF, with all electrons in x2c-TZVPPall and diffuse functions. The polarisability is the electronic part alone, from the dipole in small static fields."}, "checks_against_measurements": ["On 13 measured peak cross sections of main-group molecules (etchants, CO2 and halides of Si, Ga, Ge and Sn), BEB on Hartree–Fock's levels is off by a mean of 1.54 Å² (20.6%), and it misses the limits that were set beforehand (20% in values, 50% in their differences, and 85% of those with the right sign). Its mean signed error is -9.8%, and its largest is 3.71 Å². Its differences between related molecules are 38% off, and 10 of the 11 that are clearly not zero have the right sign. On those 13, BEB on G₀W₀'s levels is off by 22.7%, and misses the limits too. On 7 more (alcohols, oxides of nitrogen and C2H2), which are too few to judge, the two are off by 12.5% and 20.6%, or 16.1% and 19.5% with a rough value for SiMe4.", "The rates, and the cross sections away from the peak, aren't checked.", "On 240 measured photoelectron bands up to 20 eV, of 50 small closed-shell molecules with no metal (matched in order), G₀W₀ is off by a mean of 0.24 eV (1.6%) and at most 1.0 eV, which passes the limit of 3% that was set beforehand. On 58 measured first bands of closed shells, many with heavy atoms, G₀W₀ is off by a mean of 0.15 eV (1.3%) and at most 0.5 eV, which passes the limit of 3% that was set beforehand. Radicals' aren't checked.", "On 16 measured polarisabilities (of hydrides, halides, three metallocenes and OsO4), ωB97M-V is off by a mean of 0.31 Å³ (3.6%), which passes the limit of 6% that was set beforehand, as do its trends. It had no case like this one, so this counts as unchecked."], "doubts": ["Some of these results are doubtful; see the notes after them."], "vertical_ionisation_energy_eV": {"ωB97M-V": 9.28, "PBE0-D3(BJ)": 9.28, "r²SCAN-D4": 9.29, "B2GP-PLYP-D3(BJ)": 9.42, "CCSD(T)": 9.33}, "Hartree–Fock_orbitals_[binding_eV,kinetic_eV,electrons]": [[9.5, 18.0, 1], [10.2, 17.9, 2], [10.3, 20.2, 1, "moved to the ionisation energy"], [10.7, 19.5, 1], [12.3, 14.7, 2], [12.5, 14.7, 1], [13.1, 19.0, 1], [13.4, 15.3, 1], [14.5, 19.0, 1], [18.2, 15.0, 1], [19.7, 14.5, 1], [25.2, 12.1, 1], [26.2, 12.3, 1], [27.7, 9.7, 1], [28.6, 10.0, 1]], "BEB_cross_section_Å²": {"10 eV": 0.119, "12 eV": 0.937, "15 eV": 2.79, "20 eV": 5.54, "30 eV": 8.75, "50 eV": 10.8, "70 eV": 10.8, "100 eV": 9.94, "200 eV": 7.31, "500 eV": 4.04, "1000 eV": 2.39}, "its_peak": {"eV": 58, "Å²": 10.9}, "BEB_rate_coefficient_for_Maxwellian_electrons_m³_per_s": {"kT = 2 eV": {"value": 4.8e-16, "with_the_methods'_highest_and_lowest_ionisation_energies": [4.7e-16, 4.8e-16]}, "kT = 3 eV": {"value": 3.5e-15, "with_the_methods'_highest_and_lowest_ionisation_energies": [3.5e-15, 3.5e-15]}, "kT = 5 eV": {"value": 2e-14, "with_the_methods'_highest_and_lowest_ionisation_energies": [2e-14, 2e-14]}, "kT = 10 eV": {"value": 9.2e-14, "with_the_methods'_highest_and_lowest_ionisation_energies": [9.1e-14, 9.2e-14]}}, "on_G₀W₀'s_levels": {"G₀W₀_levels_[binding_eV,kinetic_eV,electrons,make-up]": [[9.5, 19.6, 2, "84% S 3p"], [10.0, 18.4, 2, "98% S 3p"], [10.1, 19.6, 1, "99% S 3p"], [11.8, 14.8, 3, "57% S 3p, 39% As 4p"], [12.3, 15.3, 1, "52% S 3p, 42% As 4p"], [12.8, 19.0, 1, "64% S 3p"], [13.4, 19.0, 1, "69% S 3p"], [16.9, 15.0, 1, "44% S 3s, 28% As 4s"], [17.5, 14.8, 1, "42% S 3s, 31% As 4s"], [21.6, 12.3, 1, "74% S 3s, 24% As 4p"], [22.1, 12.4, 1, "75% S 3s, 23% As 4p"], [24.0, 9.9, 2, "49% S 3s, 40% As 4s"]], "BEB_cross_section_Å²": {"10 eV": 0.104, "12 eV": 1.05, "15 eV": 3.19, "20 eV": 6.16, "30 eV": 9.7, "50 eV": 11.8, "70 eV": 11.7, "100 eV": 10.7, "200 eV": 7.85, "500 eV": 4.31, "1000 eV": 2.54}, "its_peak": {"eV": 57, "Å²": 11.9}, "BEB_rate_coefficient_for_Maxwellian_electrons_m³_per_s": {"kT = 2 eV": 5.4e-16, "kT = 3 eV": 4e-15, "kT = 5 eV": 2.3e-14, "kT = 10 eV": 1e-13}, "agreement": "Its first level, at 9.49 eV, is 2% above ωB97M-V's vertical ionisation energy. Its peak is 9% above that on Hartree–Fock's levels, and its rate at kT = 3 eV is 13% above theirs."}, "in_ωB97M-V": {"dipole_moment_D": 0.88, "mean_polarisability_Å³": 12.0}, "atoms_in_ωB97X-D3(BJ)_Å": "As 0.000 0.000 0.000; S 0.831 0.535 -1.765; S 0.746 -1.233 1.420", "notes_on_the_results": {"doubts": ["In ωB97M-V, AsS2⁺ at the neutral's structure is a mixture of spins (⟨S²⟩ is 0.72, against 0.00 for a pure singlet), and no energy is corrected for that."]}, "run_times": ["ωB97X-D3(BJ) relaxations of a neutral species, with its vibrations, and its single points in four functionals and with spin–orbit coupling, and its ions at that structure, its Hartree–Fock orbitals and its dipole in small fields, in PySCF (3 atoms): 346 s on 4 vCPUs (AMD EPYC).", "ωB97X-D3(BJ) single points of a neutral and its cation, with the neutral's Hartree–Fock orbitals and G0W0 levels, in PySCF (3 atoms): 60 s on 4 vCPUs (AMD EPYC)."]}